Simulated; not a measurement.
{"formula": "Cu2CdIn2Se5", "space_group": "Cm", "property": "Seebeck coefficient against doping and temperature", "of": {"carriers": "electrons"}, "method": {"name": "Boltzmann equation at a constant relaxation time, on HSE06's bands with spin–orbit coupling, as our own script fitted them to its levels and r²SCAN's", "program": "The DFT code and BoltzTraP2 26.3.1", "known_error": "In our tests on five undoped semimetals at 300 K, it had the wrong sign in two, and missed the measured coefficients by 8 to 79 μV/K, while it gave another, Fe₂VAl, a false gap of about 1 eV. In later tests with the DFT code on ScAs and WSi₂, whose bands overlap by over 1 eV, it had the right signs, and missed their small coefficients by up to 7 μV/K. In our tests on 16 doped crystals with gaps under 1 eV in r²SCAN, it missed 66 measured coefficients by 20 μV/K in the median, and nine in ten by under 70."}, "notes": ["BoltzTraP2 interpolated the bands from 284 k-points that symmetry leaves distinct, and misses further points near the edges by about 2 meV.", "The undoped values hang on the gap, and the coefficient above all on the assumption that electrons and holes have the same relaxation time. At 300 and 600 K they hold only for a perfect crystal, since a real one's defects can outnumber so few carriers. At 300 K the coefficient can be tens of μV/K off, since the sums count no state over 18 kT from the Fermi level.", "Each mass is that of one parabolic band with as many electrons and the same conductivity or Seebeck coefficient. Those are of the electrons alone, and count the undoped crystal's own among them.", "The values without an axis are for grains of all orientations side by side. In so low a symmetry the axes are the conductivity's principal ones, which are found anew at each doping and temperature.", "While one sign of carrier conducts, the coefficient depends on how the relaxation time changes with energy, and not on its length. The second set of values has scattering in proportion to the density of states, which in doped crystals missed measurements by more, nearly always falling short, and sometimes had the wrong sign.", "The highest power factor is sought among the dopings of 10¹⁷ to 10²¹ per cm³ that give the coefficient the carriers' own sign, and leave the Fermi level within 0.5 eV of the gap.", "Doping only moves the Fermi level in the static crystal's bands, which is crude at 10²¹ per cm³. Phonon drag and polarons are left out, and whether the crystal can be so doped or so heated isn't calculated.", "The remaining notes are on the crystal's structure and ground state.", "r²SCAN+rVV10 puts Cu's and Ag's filled d levels too high, so such a compound's gap is typically 0.6 to 1.1 eV too narrow, and can close."], "caution": "Some of these results are doubtful; see the notes after them.", "structure": {"cell": {"a": 21.541, "b": 4.139, "c": 5.826, "beta": 105.61}, "sites": [["Cu", "2a", 0, 0, 0], ["Cu", "2a", 0.1914, 0, 0.1984], ["Cd", "2a", 0.4007, 0, 0.417], ["In", "2a", 0.5951, 0, 0.6087], ["In", "2a", 0.7939, 0, 0.8169], ["Se", "2a", 0.0953, 0, 0.3332], ["Se", "2a", 0.288, 0, 0.5324], ["Se", "2a", 0.4988, 0, 0.7927], ["Se", "2a", 0.6948, 0, 0.9895], ["Se", "2a", 0.9031, 0, 0.1385]], "relaxed_in": "r²SCAN+rVV10", "starting_structure": "a calculated one, made by putting other elements into a structure from the Materials Project or the Crystallography Open Database and relaxing it with the learned potential PET-OMat"}, "values": {"net_doping_per_cm3": [1e+18, 1e+19, 1e+20, 1e+21], "seebeck_coefficient_microvolt_per_K": {"300 K": [-174, -63, null, null], "600 K": [-270, -118, null, null], "900 K": [-287, -163, null, null]}, "seebeck_coefficient_with_scattering_by_density_of_states_microvolt_per_K": {"300 K": [-120, -25, null, null], "600 K": [-200, -57, null, null], "900 K": [-239, -91, null, null]}, "seebeck_coefficient_by_axis_microvolt_per_K": {"best conducting": {"300 K": [-170, -61, null, null], "600 K": [-266, -115, null, null], "900 K": [-290, -160, null, null]}, "second": {"300 K": [-173, -64, null, null], "600 K": [-274, -119, null, null], "900 K": [-258, -164, null, null]}, "third": {"300 K": [-178, -65, null, null], "600 K": [-271, -120, null, null], "900 K": [-314, -165, null, null]}}, "conductivity_over_relaxation_time_1e18_per_ohm_m_s": {"300 K": [0.32, 2.3, null, null], "600 K": [0.27, 2.2, null, null], "900 K": [0.29, 2.0, null, null]}, "conductivity_over_relaxation_time_by_axis_1e18_per_ohm_m_s": {"best conducting": {"300 K": [0.36, 2.5, null, null], "600 K": [0.3, 2.4, null, null], "900 K": [0.32, 2.2, null, null]}, "second": {"300 K": [0.3, 2.2, null, null], "600 K": [0.25, 2.1, null, null], "900 K": [0.29, 2.0, null, null]}, "third": {"300 K": [0.29, 2.2, null, null], "600 K": [0.25, 2.1, null, null], "900 K": [0.27, 1.9, null, null]}}, "undoped_seebeck_coefficient_microvolt_per_K": {"300 K": -688, "600 K": -353, "900 K": -244}, "undoped_seebeck_coefficient_with_scattering_by_density_of_states_microvolt_per_K": {"300 K": -957, "600 K": -463, "900 K": -302}, "undoped_seebeck_coefficient_by_axis_microvolt_per_K": {"best conducting": {"300 K": -346, "600 K": -182, "900 K": -131}, "second": {"300 K": -819, "600 K": -401, "900 K": -270}, "third": {"300 K": -1000, "600 K": -520, "900 K": -358}}, "undoped_conductivity_over_relaxation_time_1e18_per_ohm_m_s": {"300 K": 1.7e-05, "600 K": 0.013, "900 K": 0.15}, "undoped_conductivity_over_relaxation_time_by_axis_1e18_per_ohm_m_s": {"best conducting": {"300 K": 1.9e-05, "600 K": 0.014, "900 K": 0.16}, "second": {"300 K": 1.9e-05, "600 K": 0.014, "900 K": 0.16}, "third": {"300 K": 1.3e-05, "600 K": 0.011, "900 K": 0.13}}, "undoped_carriers_of_each_sign_per_cm3": {"300 K": 44000000000000.0, "600 K": 4.1e+16, "900 K": 5.5e+17}, "fermi_level_above_the_conduction_band_bottom_eV": {"300 K": [0.03, 0.17, null, null], "600 K": [-0.02, 0.15, null, null], "900 K": [-0.08, 0.12, null, null]}, "conductivity_mass_in_electron_masses": {"300 K": [0.089, 0.12, null, null], "600 K": [0.11, 0.13, null, null], "900 K": [0.12, 0.14, null, null]}, "seebeck_mass_in_electron_masses": {"300 K": [0.076, 0.1, null, null], "600 K": [0.087, 0.1, null, null], "900 K": [0.097, 0.11, null, null]}, "highest_power_factor_over_relaxation_time_1e10_W_per_m_K2_s": {"300 K": 0.97, "600 K": 3.0, "900 K": 5.6}, "doping_at_that_power_factor_per_cm3": {"300 K": 2e+18, "600 K": 1e+19, "900 K": 2e+19}, "seebeck_coefficient_at_that_power_factor_microvolt_per_K": {"300 K": -142, "600 K": -116, "900 K": -130}, "gap_of_these_bands_eV": 0.58}, "ground_state": {"method": "r²SCAN+rVV10", "program": "dft", "energy_above_hull_meV_per_atom": 11, "magnetic_order": "none"}, "notes_on_the_results": {"notes": ["The bands are r²SCAN's, corrected by a fit to HSE06's own levels at 48 k-points. Near the edges the fit misses a point that is left out of it by about 16 meV, on average.", "The bands have a gap of 0.58 eV, against next to no gap or overlap in r²SCAN with spin–orbit coupling. HSE06 was made self-consistent on a thin k-mesh, which can widen a narrow gap by about 0.05 eV.", "Within 0.3 eV of their bottom, the conduction bands have minima at Γ (one valley). Near the valence band's top the fit misses one of HSE06's own levels by 55 meV.", "If the real crystal has a gap, even HSE06 may leave it too narrow or closed, since the structure was relaxed without one, which can move the bonds that set it.", "The undoped crystal's own electrons and holes change the coefficient by 10 μV/K or more up to 10¹⁸ per cm³ at 900 K, and the second set's often at heavier doping and lower temperature too. Those values hang on the gap, and on giving electrons and holes the same relaxation time.", "A null Seebeck coefficient at one doping is where the Fermi level would lie over 0.5 eV beyond the gap, which wasn't calculated."]}, "run_times": {"this_property": ["r²SCAN single point (10 atoms, 40 k-points): 14 s on 4 vCPUs (AMD EPYC).", "r²SCAN single point (10 atoms, 405 k-points): 22 s on 16 vCPUs (AMD EPYC).", "r²SCAN single point with band energies (10 atoms, 192 k-points, bands at 283 k-points): 30 s on 16 vCPUs (AMD EPYC).", "r²SCAN single point with band energies (10 atoms, 192 k-points, bands at 16 k-points): 45 s on 4 vCPUs (AMD EPYC).", "r²SCAN+SOC single point with band energies, 9 runs (10 atoms, 200 k-points): from 49 s (bands at 7 k-points) to 96 s (bands at 73 k-points) on 16 vCPUs (AMD EPYC), summing to 11 min.", "Gaussian-process model of a hybrid's correction to the bands, 4 runs: 3 to 4 s each on 4 vCPUs (AMD EPYC), summing to 14 s.", "HSE06+SOC single point with band energies, 3 runs (10 atoms, 15 k-points, light settings): from 4.8 min (bands at 12 k-points) to 7.6 min (bands at 18 k-points) on 16 vCPUs (AMD EPYC), summing to 18 min.", "BoltzTraP2, band interpolation and Boltzmann transport (10 atoms, 12 bands, 284 irreducible k-points): 21 s on 4 vCPUs (AMD EPYC).", "BoltzTraP2, band interpolation and search for valleys (10 atoms, 12 bands, 284 irreducible k-points): 19 s on 4 vCPUs (AMD EPYC).", "Together these used 8.1 vCPU-hours."]}}